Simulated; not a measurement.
{"formula": "CuNi2TeO6", "space_group": "P1", "property": "Bader charges", "method": {"name": "r²SCAN+U (U = 3 eV on Cu and 2.4 eV on Ni), with Bader's analysis of the density", "program": "our DFT code", "known_error": "In our tests on over 100 crystals, our DFT code's and VASP's mean charges of an element differed by 0.01 e in the median, and by about 0.3 e at most, in perchlorates, where our DFT code's match a calculation with all the electrons."}, "notes": ["A Bader charge is not an oxidation state: in a salt it's usually smaller, and in an alloy it also counts how the atoms share the space.", "Our own script averages the atoms' charges, and gives any maximum of the density on a bond between two like atoms of a non-metal or metalloid to those atoms.", "The values leave out spin–orbit coupling.", "The remaining notes are on the crystal's structure and ground state.", "In our tests on ten oxides and oxychlorides of divalent Cu, the gap in r²SCAN with a U missed measured ones by 0.4 eV on average, and was from 1.0 too narrow to 0.4 too wide.", "r²SCAN+U can choose the wrong magnetic order, or give one to a crystal that really has none.", "Where Cu is beyond divalent, the gap and the moments can be false: r²SCAN with a U gave both to LaCuO₃, whose films are paramagnetic metals (Wang et al., arXiv:2504.07369, 2025)."], "caution": "The crystal's structure or ground state is in some doubt; see the notes after the results.", "values": {"mean_charges_e": {"Cu": 1.29, "Ni": 1.34, "Te": 3.36, "O": -1.22}, "mean_basin_volumes_Å3": {"Cu": 9.2, "Ni": 8.9, "Te": 8.7, "O": 11.6}}, "structure": {"cell": {"a": 5.024, "b": 5.158, "c": 5.383, "alpha": 63, "beta": 89.46, "gamma": 61.53}, "sites": [["Cu", "1a", 0, 0, 0], ["Ni", "1a", 0.2079, 0.5822, 0.6095], ["Ni", "1a", 0.7248, 0.5607, 0.1355], ["Te", "1a", 0.5158, 0.9721, 0.5338], ["O", "1a", 0.1368, 0.0794, 0.3178], ["O", "1a", 0.3035, 0.0889, 0.809], ["O", "1a", 0.4403, 0.4218, 0.3414], ["O", "1a", 0.5939, 0.5179, 0.7963], ["O", "1a", 0.7919, 0.8025, 0.3174], ["O", "1a", 0.9041, 0.7912, 0.8115]], "relaxed_in": "r²SCAN+U (U = 3 eV on Cu and 2.4 eV on Ni)", "starting_structure": "a calculated one from the Alexandria database"}, "ground_state": {"method": "r²SCAN+U", "program": "our DFT code", "energy_above_hull_meV_per_atom": 26, "magnetic_order": "ferrimagnetic", "kind_of_order_is_decided_in_this_method": false}, "notes_on_the_results": {"notes": ["The remaining notes are on the crystal's structure and ground state.", "The magnetic order is undecided, since the lowest states are too close to rank with confidence.", "The gap depends on the order: in r²SCAN+U and on the same k-points, another state, with opposed spins and no net moment, has a gap that is 0.11 eV wider."]}, "run_times": {"this_property": ["Our DFT code, r²SCAN+U single point with Bader charges (10 atoms, 384 k-points, spin-polarised): 63 s on 16 vCPUs (AMD EPYC)."]}}